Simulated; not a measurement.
{"formula": "Tl3Sc(BO3)2", "space_group": "P-3m1", "property": "spin–orbit splittings at the band edges", "method": {"name": "r²SCAN with spin–orbit coupling", "program": "dft", "known_error": "In our tests on 11 semiconductors with no atom heavier than tellurium, r²SCAN's split-off energies were typically 5% under the measured ones (in Carrier and Wei, arXiv:cond-mat/0403409), while its gaps are usually too narrow, and its spin splittings have had only one test against measurement (Sakano et al., arXiv:1205.3005)."}, "notes": ["The bands, and so the gap, were made self-consistent with spin–orbit coupling, with no atom moved.", "The crystal has an inversion, which with time reversal keeps every level twofold, so no band's spins are split.", "Coordinates of k are in the reciprocal axes of the conventional cell.", "The remaining notes are on the crystal's structure and ground state.", "The gap in r²SCAN is typically 20 to 30% too narrow, by our tests.", "With spin–orbit coupling a gap in r²SCAN is usually too narrow, so it needn't be nearer the real one than the gap without."], "values": {"r²SCAN_gap_without_the_coupling_eV": 2.54, "r²SCAN_gap_with_the_coupling_eV": 2.38, "valence_top_at": "Γ", "conduction_bottom_at": "near k = (0.23, 0.23, 0.5)", "valence_spin_splitting_meV": 0, "valence_spin_splitting_coefficient_α_eV_Å": 0, "conduction_spin_splitting_meV": 0, "conduction_spin_splitting_coefficient_α_eV_Å": 0}, "structure": {"cell": {"a": 5.307, "c": 7.316}, "sites": [["Tl", "1a", 0, 0, 0], ["Tl", "2d", "1/3", "2/3", 0.2143], ["Sc", "1b", 0, 0, 0.5], ["B", "2d", "1/3", "2/3", 0.6693], ["O", "6i", 0.1835, 0.8165, 0.6717]], "relaxed_in": "r²SCAN", "starting_structure": "a calculated one from the Alexandria database"}, "ground_state": {"method": "r²SCAN", "program": "dft", "energy_above_hull_meV_per_atom": 17, "magnetic_order": "none"}, "notes_on_the_results": {"notes": ["Without the coupling, neither edge is a threefold level that lies clear of the other bands, so no split-off energy is given."]}, "run_times": {"this_property": ["r²SCAN+SOC single point with band energies (12 atoms, 72 k-points, with a search for the band edges over many further k-points): 15 s on 16 vCPUs (Intel Xeon)."]}}